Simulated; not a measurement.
{"formula": "LaScNi2Al4", "space_group": "Amm2", "property": "Bader charges", "method": {"name": "r²SCAN, with Bader's analysis of the density", "program": "our DFT code", "known_error": "In our tests on over 100 crystals, our DFT code's and VASP's mean charges of an element differed by 0.01 e in the median, and by about 0.3 e at most, in perchlorates, where our DFT code's match a calculation with all the electrons."}, "notes": ["Sites are numbered by element in the order of the structure's list, and are given only where an element's atoms differ by 0.05 e or more.", "A Bader charge is not an oxidation state: in a salt it's usually smaller, and in an alloy it also counts how the atoms share the space.", "Our own script averages the atoms' charges, and gives any maximum of the density on a bond between two like atoms of a non-metal or metalloid to those atoms.", "Electrons between the atoms, as in an electride, count as an atom's unless the density has a maximum there."], "structure": {"cell": {"a": 6.927, "b": 4.058, "c": 10.14}, "sites": [["La", "2a", 0, 0, 0], ["Sc", "2b", 0.5, 0, 0.1143], ["Ni", "2a", 0, 0, 0.2761], ["Ni", "2b", 0.5, 0, 0.8461], ["Al", "4c", 0.2081, 0, 0.7164], ["Al", "4c", 0.3135, 0, 0.3928]], "relaxed_in": "r²SCAN", "starting_structure": "a calculated one from the Open Quantum Materials Database"}, "values": {"mean_charges_e": {"La": 1.24, "Sc": 1.51, "Ni": -2.99, "Al": 0.81}, "charges_of_unlike_sites_e": {"Ni1": -2.47, "Ni2": -3.51, "Al1": 0.61, "Al2": 1.0}, "mean_basin_volumes_Å3": {"La": 21.7, "Sc": 12.8, "Ni": 26.3, "Al": 13.8}}, "ground_state": {"method": "r²SCAN", "program": "our DFT code", "energy_above_hull_meV_per_atom": 71, "magnetic_order": "none"}, "run_times": {"this_property": ["Our DFT code, r²SCAN single point with Bader charges (8 atoms, 600 k-points): 50 s on 4 vCPUs (AMD EPYC)."]}}